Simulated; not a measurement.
{"material": "amorphous Ti₀.₈Ga₀.₂O₁.₉ on InGaAs₂", "family": "amorphous insulators on silicon, germanium and other cubic channels", "design": {"channel": "InGaAs2", "host": "Ti", "guest": "Ga", "share": 0.2, "nitrogen": 0}, "what": "one cell of amorphous Ti₀.₈Ga₀.₂O₁.₉", "formula": "Ga8Ti32O76", "method": "Quenched from the melt with the learned potential PET-MAD, which also gave the vibrations, and relaxed with its cell in r²SCAN (our DFT code). The gap with vibrations is from one snapshot, so its difference from the gap at rest is noisy. A gap is at Γ. It passes over one filled level for every 20 anions, and up to as many empty ones that are spread over fewer than ten atoms. The number of empty levels that are passed over is 2 in r²SCAN, 1 in HSE06, and in dielectric-dependent PBE0 1 at rest and 4 in the snapshot. So those four gaps may not all end on the same level. With 1 empty level passed over in each, and the same filled ones, the gaps would be 3.47, 4.69, 5.46 and 4.85 eV. Our DFT code is version 0.2.0, and VASP is version 6.6.1, in our patched build r10. PET-MAD gives forces in two ways, as the gradient of its energy and by a quicker direct prediction, which needn't agree with it. This cell was quenched with the gradient, and the glasses in the method's own check against measurements with the direct forces. The optical permittivity is from r²SCAN in VASP.", "check_against_measurements": {"summary": "This method failed its check, against internal photoemission from one group on 12 channels and photoemission from seven groups on silicon. Between channels, a change in the insulator's conduction edge over the channel's valence edge was 0.68 eV off (root mean square), where 0.5 was allowed and predicting no change gives 0.70. A change of insulator was 0.69 eV off for electrons, against 0.64, and 0.87 for holes, against 0.92. Without silica, both were about twice as far off as predicting no change. Against internal photoemission, the conduction edges of insulators other than silica lay 0.5 eV too low on silicon, on average, and 0.5 eV too high on germanium. Barriers for holes were 0.7 eV too high on average, and Al₂O₃'s and HfO₂'s on silicon 0.9 to 2.3 eV too high. Nine of the alloy channels weren't compared, SiGe among them. The channel's gap, which the barrier for electrons subtracts, is unchecked, as are the density, the permittivity and the bonds.", "properties": {}}, "caveats": ["By our own rule, a cell is partly crystallised if its cations' strongest Bragg peak is over half a perfect crystal's. Glassy ones have 0.15 to 0.4 of it, and some lie between.", "The hybrid's gaps of these glasses can miss those of real films by about 2 eV either way. Silica's is 9.9 eV against a measured 8.9 (Afanas'ev and Stesmans, 2000)."], "quench_ps": 15.6, "partly_crystallised": false, "density_g_cm3": 3.332, "optical_permittivity_zz": 4.008, "gap_ev": {"r2scan": 3.56, "hse06": 4.694, "dielectric_dependent_pbe0": 5.46, "dielectric_dependent_pbe0_with_vibrations": 5.191}, "cations": {"Ga": {"anions_around": 4.25, "median_bond_angstrom": 1.862}, "Ti": {"anions_around": 5.062, "median_bond_angstrom": 1.907}}, "largest_force_left_ev_angstrom": 0.046, "structure_from_learned_potential": {"lattice_angstrom": [[11.781, 0.0, 0.0], [0.0, 11.781, 0.0], [0.0, 0.0, 11.781]], "sites_fractional": [["O", 0.7327, 0.0609, 0.7494], ["Ga", 0.5555, 0.8828, 0.693], ["O", 0.3352, 0.3805, 0.9128], ["O", 0.2529, 0.9881, 0.6185], ["Ti", 0.8732, 0.0339, 0.8491], ["O", 0.7346, 0.0571, 0.1963], ["Ti", 0.5749, 0.8315, 0.4544], ["O", 0.8695, 0.7753, 0.0847], ["Ti", 0.7226, 0.7034, 0.8522], ["O", 0.4194, 0.1458, 0.6328], ["O", 0.9893, 0.7982, 0.5202], ["Ti", 0.9447, 0.3443, 0.8681], ["O", 0.6993, 0.1679, 0.4113], ["Ti", 0.2134, 0.8082, 0.0019], ["O", 0.0838, 0.3373, 0.932], ["O", 0.4848, 0.3221, 0.4776], ["Ti", 0.2601, 0.1325, 0.6483], ["Ti", 0.4806, 0.2822, 0.6213], ["O", 0.0787, 0.3309, 0.1479], ["Ti", 0.7732, 0.5301, 0.3295], ["O", 0.3139, 0.3447, 0.6369], ["O", 0.2311, 0.9186, 0.8763], ["O", 0.3511, 0.7482, 0.9591], ["O", 0.6946, 0.4081, 0.4048], ["O", 0.7793, 0.3696, 0.8037], ["Ti", 0.9525, 0.7924, 0.7056], ["O", 0.224, 0.1351, 0.7926], ["O", 0.0896, 0.5298, 0.3031], ["Ti", 0.8366, 0.7551, 0.4897], ["O", 0.712, 0.5971, 0.2127], ["O", 0.0912, 0.4634, 0.5414], ["Ti", 0.7216, 0.2185, 0.772], ["O", 0.6097, 0.7118, 0.98], ["O", 0.0272, 0.6413, 0.6549], ["O", 0.6345, 0.8282, 0.8131], ["O", 0.2647, 0.3648, 0.3814], ["O", 0.6862, 0.7347, 0.4198], ["Ti", 0.4895, 0.8103, 0.9212], ["Ti", 0.5236, 0.9067, 0.1748], ["O", 0.1752, 0.9577, 0.0704], ["O", 0.6062, 0.2144, 0.8603], ["Ti", 0.1265, 0.7362, 0.5645], ["Ti", 0.3015, 0.7747, 0.3232], ["O", 0.0083, 0.5728, 0.0922], ["Ga", 0.4278, 0.1993, 0.1638], ["Ga", 0.5571, 0.3585, 0.3468], ["Ti", 0.6267, 0.0938, 0.2929], ["O", 0.7927, 0.6073, 0.981], ["O", 0.1906, 0.4973, 0.7612], ["O", 0.4573, 0.2203, 0.0176], ["O", 0.1376, 0.2127, 0.5613], ["Ga", 0.2667, 0.8787, 0.7293], ["O", 0.0862, 0.7397, 0.9451], ["O", 0.2123, 0.9012, 0.3066], ["Ti", 0.9495, 0.6817, 0.9889], ["Ga", 0.7144, 0.7037, 0.1019], ["O", 0.0517, 0.3149, 0.3755], ["O", 0.6799, 0.8468, 0.1616], ["O", 0.5025, 0.9211, 0.0184], ["O", 0.2972, 0.6133, 0.2733], ["Ga", 0.2042, 0.3556, 0.5247], ["Ti", 0.0012, 0.4587, 0.4012], ["O", 0.8569, 0.156, 0.5765], ["Ti", 0.4067, 0.6651, 0.6006], ["Ti", 0.5004, 0.3203, 0.9185], ["O", 0.6255, 0.9505, 0.5744], ["O", 0.8774, 0.6001, 0.4225], ["O", 0.3817, 0.5543, 0.4964], ["O", 0.4098, 0.5785, 0.7284], ["O", 0.884, 0.7488, 0.8441], ["O", 0.279, 0.7465, 0.6383], ["O", 0.4775, 0.0561, 0.2057], ["O", 0.9607, 0.9552, 0.1972], ["Ti", 0.8216, 0.937, 0.1295], ["Ti", 0.735, 0.4679, 0.9146], ["O", 0.818, 0.98, 0.9821], ["O", 0.603, 0.4229, 0.9754], ["O", 0.86, 0.387, 0.0063], ["O", 0.0006, 0.3357, 0.7131], ["O", 0.883, 0.4397, 0.2665], ["Ti", 0.0491, 0.4969, 0.7118], ["O", 0.2144, 0.1773, 0.0115], ["Ti", 0.1602, 0.2718, 0.2668], ["Ga", 0.9537, 0.4271, 0.1248], ["O", 0.2984, 0.2839, 0.1812], ["Ti", 0.1628, 0.5885, 0.1716], ["O", 0.484, 0.3647, 0.7586], ["Ti", 0.2121, 0.3325, 0.0205], ["O", 0.4185, 0.8107, 0.2094], ["O", 0.6553, 0.2679, 0.6272], ["O", 0.1391, 0.1212, 0.2648], ["O", 0.4262, 0.8793, 0.7775], ["Ti", 0.7499, 0.28, 0.5009], ["O", 0.9604, 0.5068, 0.8387], ["O", 0.5373, 0.7509, 0.6024], ["Ti", 0.7887, 0.0076, 0.5962], ["O", 0.5568, 0.2404, 0.25], ["O", 0.1855, 0.7411, 0.1446], ["O", 0.1932, 0.7172, 0.4324], ["O", 0.8689, 0.1909, 0.852], ["Ti", 0.1166, 0.9773, 0.2139], ["O", 0.8178, 0.9182, 0.4796], ["O", 0.8863, 0.3576, 0.5058], ["Ga", 0.9845, 0.2535, 0.5798], ["O", 0.2259, 0.488, 0.0838], ["O", 0.8949, 0.9452, 0.7025], ["Ti", 0.17, 0.0596, 0.9216], ["O", 0.0228, 0.0388, 0.8867], ["O", 0.4217, 0.7858, 0.4274], ["O", 0.5858, 0.9463, 0.3444], ["Ti", 0.3543, 0.4971, 0.3569], ["O", 0.809, 0.7372, 0.6341], ["O", 0.1001, 0.8363, 0.7021], ["Ti", 0.3376, 0.4465, 0.7657], ["O", 0.482, 0.4748, 0.2837], ["O", 0.686, 0.5725, 0.7976]]}, "structure_after_r2scan": {"lattice_angstrom": [[11.321, -0.485, -0.113], [-0.485, 12.075, 0.01], [-0.113, 0.01, 12.07]], "sites_fractional": [["O", 0.7348, 0.0542, 0.7552], ["Ga", 0.5558, 0.8693, 0.6939], ["O", 0.345, 0.3777, 0.9103], ["O", 0.2323, 0.9578, 0.6351], ["Ti", 0.8723, 0.0387, 0.8571], ["O", 0.7266, 0.0715, 0.1856], ["Ti", 0.5655, 0.8596, 0.4517], ["O", 0.8643, 0.7848, 0.0905], ["Ti", 0.7179, 0.6932, 0.8615], ["O", 0.4063, 0.1416, 0.614], ["O", 0.9824, 0.8016, 0.5503], ["Ti", 0.9462, 0.3522, 0.8595], ["O", 0.7051, 0.1873, 0.404], ["Ti", 0.2214, 0.8186, 0.0162], ["O", 0.09, 0.3573, 0.9259], ["O", 0.5343, 0.3227, 0.4895], ["Ti", 0.2494, 0.1015, 0.6509], ["Ti", 0.4882, 0.2731, 0.6269], ["O", 0.0789, 0.3343, 0.1394], ["Ti", 0.7848, 0.5408, 0.3177], ["O", 0.3403, 0.3494, 0.6271], ["O", 0.2357, 0.9183, 0.8863], ["O", 0.3528, 0.7523, 0.9678], ["O", 0.6935, 0.4279, 0.3894], ["O", 0.7728, 0.362, 0.8099], ["Ti", 0.9393, 0.8036, 0.7113], ["O", 0.241, 0.1261, 0.7944], ["O", 0.1377, 0.4866, 0.3051], ["Ti", 0.8186, 0.7622, 0.4981], ["O", 0.7087, 0.6009, 0.2079], ["O", 0.0948, 0.4006, 0.5328], ["Ti", 0.7201, 0.2084, 0.779], ["O", 0.6126, 0.715, 0.9872], ["O", 0.046, 0.5958, 0.5905], ["O", 0.6344, 0.8119, 0.8111], ["O", 0.2779, 0.3408, 0.3819], ["O", 0.6685, 0.762, 0.4219], ["Ti", 0.496, 0.814, 0.9249], ["Ti", 0.5235, 0.9271, 0.1689], ["O", 0.1879, 0.9674, 0.0744], ["O", 0.5951, 0.193, 0.858], ["Ti", 0.1202, 0.7296, 0.5634], ["Ti", 0.2842, 0.7899, 0.3167], ["O", 0.0091, 0.5816, 0.1052], ["Ga", 0.4235, 0.208, 0.1584], ["Ga", 0.5389, 0.3758, 0.3454], ["Ti", 0.6247, 0.1136, 0.2861], ["O", 0.7964, 0.6002, 0.9836], ["O", 0.2051, 0.4797, 0.74], ["O", 0.4421, 0.2011, 0.0122], ["O", 0.1404, 0.1889, 0.567], ["Ga", 0.2588, 0.8569, 0.748], ["O", 0.0883, 0.7464, 0.9608], ["O", 0.1973, 0.9146, 0.305], ["Ti", 0.9426, 0.6929, 0.005], ["Ga", 0.706, 0.7172, 0.1154], ["O", 0.0371, 0.28, 0.3558], ["O", 0.6761, 0.8552, 0.173], ["O", 0.5202, 0.9286, 0.0139], ["O", 0.3033, 0.6338, 0.2767], ["Ga", 0.2263, 0.3208, 0.5223], ["Ti", 0.0096, 0.4128, 0.3892], ["O", 0.8674, 0.1432, 0.5784], ["Ti", 0.3973, 0.6528, 0.6111], ["Ti", 0.4992, 0.3004, 0.9179], ["O", 0.6188, 0.9554, 0.5815], ["O", 0.8581, 0.6367, 0.412], ["O", 0.3501, 0.5554, 0.5002], ["O", 0.43, 0.572, 0.7337], ["O", 0.8803, 0.7482, 0.8537], ["O", 0.2757, 0.7337, 0.645], ["O", 0.4739, 0.0702, 0.2005], ["O", 0.9579, 0.9772, 0.1953], ["Ti", 0.8126, 0.9549, 0.1315], ["Ti", 0.7344, 0.4613, 0.9172], ["O", 0.8094, 0.9832, 0.9845], ["O", 0.6036, 0.4026, 0.9848], ["O", 0.8666, 0.3933, 0.9997], ["O", 0.9947, 0.3242, 0.7093], ["O", 0.8997, 0.4482, 0.2665], ["Ti", 0.0572, 0.4792, 0.6868], ["O", 0.2016, 0.1906, 0.0055], ["Ti", 0.1731, 0.2831, 0.2548], ["Ga", 0.9595, 0.4305, 0.1206], ["O", 0.3082, 0.308, 0.1659], ["Ti", 0.173, 0.591, 0.1711], ["O", 0.4955, 0.3507, 0.7625], ["Ti", 0.216, 0.3427, 0.0163], ["O", 0.4053, 0.8373, 0.1979], ["O", 0.6618, 0.25, 0.6348], ["O", 0.1707, 0.1356, 0.252], ["O", 0.427, 0.8691, 0.7836], ["Ti", 0.7195, 0.3013, 0.494], ["O", 0.9691, 0.5008, 0.8078], ["O", 0.5205, 0.7548, 0.5916], ["Ti", 0.7948, 0.0094, 0.6057], ["O", 0.5485, 0.2586, 0.2534], ["O", 0.1887, 0.7477, 0.1561], ["O", 0.179, 0.7317, 0.4271], ["O", 0.8715, 0.1913, 0.8618], ["Ti", 0.1223, 0.9948, 0.2091], ["O", 0.8229, 0.921, 0.4939], ["O", 0.8783, 0.3542, 0.4947], ["Ga", 0.9878, 0.2526, 0.5741], ["O", 0.2329, 0.5041, 0.0784], ["O", 0.9039, 0.9494, 0.717], ["Ti", 0.182, 0.061, 0.9268], ["O", 0.0293, 0.0363, 0.8932], ["O", 0.4111, 0.819, 0.4125], ["O", 0.5891, 0.9729, 0.3424], ["Ti", 0.319, 0.5087, 0.3599], ["O", 0.7941, 0.7327, 0.6416], ["O", 0.0946, 0.788, 0.7286], ["Ti", 0.3542, 0.4377, 0.7635], ["O", 0.4566, 0.4858, 0.3017], ["O", 0.6784, 0.5601, 0.8091]]}, "run_times": ["r²SCAN and HSE06 on the channel's crystal in our DFT code (8 atoms): 279 s on 16 vCPUs (AMD EPYC).", "melt and quench of the insulator on the channel with PET-MAD, 10 runs (245 atoms): 1,042 to 2,178 s each on 16 vCPUs (AMD EPYC).", "r²SCAN relaxation of the stack in our DFT code, 10 runs (245 atoms): 203 to 602 s each on 16 vCPUs (AMD EPYC, Intel Xeon).", "melt, quench and vibrations of the glass with PET-MAD, on its energy's gradient, 6 runs (116 atoms): 4,272 to 4,612 s each on 4 vCPUs (AMD EPYC).", "r²SCAN relaxation of the glass in our DFT code, 6 runs (116 atoms): 158 to 660 s each on 16 vCPUs (AMD EPYC).", "levels of the glass in our DFT code, once with HSE06 and twice with dielectric-dependent PBE0, 6 runs (116 atoms): 365 to 1,112 s each on 16 vCPUs (AMD EPYC, Intel Xeon)."]}